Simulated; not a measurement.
{"material": "amorphous Nb₀.₈Pr₀.₂O₂.₃ on GaN", "family": "amorphous insulators on GaN and silicon carbide", "design": {"channel": "GaN", "host": "Nb", "guest": "Pr", "share": 0.2, "nitrogen": 0}, "what": "one cell of amorphous Nb₀.₈Pr₀.₂O₂.₃", "formula": "Nb24Pr6O69", "method": "Quenched from the melt with the learned potential PET-MAD, which also gave the vibrations, and relaxed with its cell in r²SCAN (our DFT code). The gap with vibrations is from one snapshot, so its difference from the gap at rest is noisy. A gap is at Γ. It passes over one filled level for every 20 anions, and up to as many empty ones that are spread over fewer than ten atoms. The number of empty levels that are passed over is 0 in r²SCAN, 0 in HSE06, and in dielectric-dependent PBE0 0 at rest and 1 in the snapshot. So those four gaps may not all end on the same level. With no empty level passed over in each, and the same filled ones, the gaps would be 3.42, 4.44, 5.13 and 4.78 eV. Our DFT code is version 0.2.0, and VASP is version 6.6.1, in our patched build r10. PET-MAD gives forces in two ways, as the gradient of its energy and by a quicker direct prediction, which needn't agree with it. This cell was quenched with the gradient, and the glasses in the method's own check against measurements with the direct forces. The optical permittivity is from r²SCAN in VASP.", "check_against_measurements": {"summary": "Barriers for holes were compared with 18 photoemission values from three groups, mostly of simple oxides on GaN. A change of insulator within one group's values was 0.63 eV off, against 1.03 eV for predicting no change, but among the metal oxides alone it was hardly better than predicting no change. Barriers for electrons failed the same check (1.6 eV off, no better than no change), and oxynitrides, the interface's own dipole and the other properties are unchecked.", "properties": {"barrier for holes": {"bar": "missed, with an error in a change of 0.63 eV, where 0.5 was allowed and predicting no change gives 1.03", "least_change_taken_as_resolved": "0.65 eV"}}, "failed": {"barrier for electrons": "an error in a change of 1.63 eV, against a bar of 0.50 and 1.60 for predicting no change"}}, "known_limit": "Against 12 measured cases on GaN and SiC, ten of this method's conduction edges were within about 0.8 eV, as often high as low. MgO's was about 3 eV too low, and that of an oxide of Al and Ti 1.5 eV too high. So a change in the barrier for electrons between insulators was no better than predicting none. Where our DFT code holds a lanthanide's 4f shell in the core, it uses pslibrary's PAW files with an added f projector. That projector was set by agreement with VASP, so a repeat in VASP isn't wholly independent.", "caveats": ["The learned potential treated Pr as La. DFT has Pr with its 4f shell in the core, so the edges leave out any 4f levels.", "By our own rule, a cell is partly crystallised if its cations' strongest Bragg peak is over half a perfect crystal's. Glassy ones have 0.15 to 0.4 of it, and some lie between.", "The hybrid's gaps of these glasses can miss those of real films by about 2 eV either way. Silica's is 9.9 eV against a measured 8.9 (Afanas'ev and Stesmans, 2000), and MgO's barriers on GaN are 2.3 eV for holes and 0.1 for electrons, against a measured 1.2 and 2.8 (Supardan and colleagues, 2019)."], "quench_ps": 13.8, "partly_crystallised": false, "density_g_cm3": 4.607, "optical_permittivity_zz": 4.137, "gap_ev": {"r2scan": 3.418, "hse06": 4.438, "dielectric_dependent_pbe0": 5.128, "dielectric_dependent_pbe0_with_vibrations": 5.032}, "cations": {"Nb": {"anions_around": 5.542, "median_bond_angstrom": 1.937}, "Pr": {"anions_around": 7.5, "median_bond_angstrom": 2.488}}, "largest_force_left_ev_angstrom": 0.04, "structure_from_learned_potential": {"lattice_angstrom": [[11.566, 0.0, 0.0], [0.0, 11.566, 0.0], [0.0, 0.0, 11.566]], "sites_fractional": [["O", 0.9653, 0.8514, 0.4848], ["Nb", 0.1941, 0.3713, 0.2213], ["Nb", 0.0731, 0.4328, 0.5294], ["Nb", 0.146, 0.4893, 0.9579], ["O", 0.3359, 0.9361, 0.8169], ["O", 0.6615, 0.8899, 0.7964], ["O", 0.5588, 0.3681, 0.4137], ["Nb", 0.859, 0.1999, 0.4888], ["Nb", 0.3487, 0.6543, 0.5358], ["O", 0.3007, 0.8357, 0.5054], ["O", 0.249, 0.2695, 0.3362], ["O", 0.2681, 0.2984, 0.0949], ["Nb", 0.5035, 0.3249, 0.7781], ["Pr", 0.0661, 0.6463, 0.2835], ["O", 0.5357, 0.3725, 0.1034], ["O", 0.155, 0.9531, 0.6312], ["O", 0.0529, 0.7656, 0.6661], ["O", 0.9209, 0.0701, 0.4249], ["Nb", 0.4726, 0.2276, 0.0692], ["O", 0.7373, 0.8207, 0.5776], ["Pr", 0.3401, 0.053, 0.6236], ["Nb", 0.8964, 0.5419, 0.7809], ["O", 0.5449, 0.559, 0.9463], ["O", 0.8858, 0.7759, 0.278], ["O", 0.6347, 0.314, 0.6586], ["O", 0.5161, 0.9553, 0.6221], ["O", 0.0923, 0.1175, 0.9832], ["O", 0.6002, 0.1396, 0.0407], ["O", 0.7218, 0.9142, 0.3725], ["Nb", 0.1388, 0.9033, 0.1516], ["O", 0.4359, 0.9615, 0.336], ["O", 0.9047, 0.9373, 0.7333], ["Pr", 0.0916, 0.9672, 0.8159], ["O", 0.5377, 0.7124, 0.7705], ["O", 0.238, 0.0556, 0.4504], ["O", 0.0939, 0.7535, 0.1262], ["O", 0.8366, 0.6832, 0.7328], ["Nb", 0.6495, 0.0024, 0.9069], ["O", 0.9989, 0.9738, 0.1846], ["O", 0.377, 0.7459, 0.9428], ["O", 0.6925, 0.1719, 0.4709], ["O", 0.1448, 0.3415, 0.9023], ["Nb", 0.6622, 0.4739, 0.0036], ["O", 0.4365, 0.2382, 0.6573], ["O", 0.6703, 0.5548, 0.1497], ["O", 0.5228, 0.934, 0.0003], ["Nb", 0.7674, 0.248, 0.7784], ["O", 0.3267, 0.6501, 0.7005], ["O", 0.3919, 0.5181, 0.4816], ["Nb", 0.2259, 0.192, 0.9407], ["O", 0.9919, 0.2905, 0.5318], ["O", 0.411, 0.2728, 0.9064], ["Pr", 0.4944, 0.5157, 0.2971], ["O", 0.3223, 0.8459, 0.1587], ["O", 0.6396, 0.1344, 0.8072], ["O", 0.1851, 0.9121, 0.9905], ["O", 0.2898, 0.4918, 0.2464], ["O", 0.3925, 0.6973, 0.3455], ["O", 0.8346, 0.3983, 0.7449], ["Nb", 0.3321, 0.8407, 0.3224], ["O", 0.2889, 0.5418, 0.928], ["O", 0.4532, 0.4697, 0.7585], ["O", 0.8838, 0.5531, 0.2429], ["O", 0.8355, 0.1719, 0.6493], ["O", 0.6644, 0.7971, 0.1702], ["Nb", 0.422, 0.627, 0.8366], ["Nb", 0.5899, 0.8226, 0.6496], ["Nb", 0.8901, 0.8156, 0.641], ["O", 0.7945, 0.0477, 0.2206], ["O", 0.0317, 0.567, 0.871], ["Nb", 0.901, 0.3897, 0.2369], ["O", 0.7835, 0.9947, 0.9834], ["O", 0.5002, 0.7237, 0.5537], ["Nb", 0.7425, 0.6804, 0.2415], ["O", 0.158, 0.8383, 0.3316], ["Nb", 0.8643, 0.9392, 0.3244], ["O", 0.8077, 0.3471, 0.1168], ["Nb", 0.3591, 0.9064, 0.9668], ["O", 0.8655, 0.2058, 0.8899], ["O", 0.2033, 0.4009, 0.5923], ["Nb", 0.5579, 0.2524, 0.5156], ["O", 0.7931, 0.5319, 0.9238], ["O", 0.1717, 0.6595, 0.4936], ["O", 0.0261, 0.291, 0.1954], ["O", 0.9836, 0.5245, 0.6346], ["O", 0.1007, 0.4928, 0.1141], ["O", 0.8367, 0.3193, 0.3663], ["Pr", 0.6007, 0.987, 0.2106], ["O", 0.4433, 0.1532, 0.4557], ["O", 0.2196, 0.1329, 0.7932], ["O", 0.6453, 0.3466, 0.883], ["Nb", 0.317, 0.1194, 0.3328], ["Pr", 0.9048, 0.1429, 0.0784], ["Nb", 0.1306, 0.8265, 0.531], ["O", 0.3442, 0.092, 0.0078], ["O", 0.6562, 0.6416, 0.3622], ["O", 0.2307, 0.0391, 0.2216], ["O", 0.0726, 0.45, 0.3572], ["O", 0.4516, 0.1625, 0.2155]]}, "structure_after_r2scan": {"lattice_angstrom": [[11.17, 0.202, 0.076], [0.202, 11.836, -0.119], [0.076, -0.119, 11.397]], "sites_fractional": [["O", 0.9555, 0.8709, 0.4847], ["Nb", 0.1962, 0.3684, 0.2293], ["Nb", 0.0657, 0.4297, 0.5273], ["Nb", 0.1491, 0.4927, 0.9605], ["O", 0.3786, 0.9463, 0.8086], ["O", 0.656, 0.8858, 0.7931], ["O", 0.5474, 0.3565, 0.4166], ["Nb", 0.8662, 0.2001, 0.4796], ["Nb", 0.3376, 0.6551, 0.5363], ["O", 0.2973, 0.8406, 0.503], ["O", 0.2416, 0.2666, 0.345], ["O", 0.2784, 0.2937, 0.1024], ["Nb", 0.5053, 0.3227, 0.7812], ["Pr", 0.0739, 0.6478, 0.2786], ["O", 0.5407, 0.3684, 0.1162], ["O", 0.1419, 0.9514, 0.6499], ["O", 0.0463, 0.7565, 0.648], ["O", 0.9364, 0.0776, 0.4076], ["Nb", 0.4798, 0.2262, 0.0773], ["O", 0.7328, 0.8002, 0.5653], ["Pr", 0.3344, 0.0506, 0.629], ["Nb", 0.8922, 0.5418, 0.7831], ["O", 0.5423, 0.5501, 0.9504], ["O", 0.8907, 0.7738, 0.2798], ["O", 0.6402, 0.3024, 0.66], ["O", 0.52, 0.9553, 0.6065], ["O", 0.0915, 0.1357, 0.0021], ["O", 0.6158, 0.136, 0.0476], ["O", 0.7235, 0.9177, 0.3753], ["Nb", 0.1384, 0.8979, 0.1322], ["O", 0.4268, 0.9612, 0.3354], ["O", 0.8873, 0.9322, 0.7314], ["Pr", 0.0432, 0.022, 0.8251], ["O", 0.5453, 0.699, 0.764], ["O", 0.2203, 0.0503, 0.4546], ["O", 0.1022, 0.7506, 0.1113], ["O", 0.8311, 0.6844, 0.7454], ["Nb", 0.6618, 0.999, 0.9048], ["O", 0.9906, 0.9657, 0.1739], ["O", 0.379, 0.7541, 0.934], ["O", 0.698, 0.169, 0.4649], ["O", 0.1602, 0.3473, 0.9046], ["Nb", 0.6635, 0.4677, 0.0124], ["O", 0.4338, 0.2328, 0.6643], ["O", 0.6675, 0.5577, 0.1544], ["O", 0.5338, 0.9361, 0.0074], ["Nb", 0.7802, 0.2445, 0.777], ["O", 0.3191, 0.6495, 0.7035], ["O", 0.3938, 0.5236, 0.4819], ["Nb", 0.2312, 0.1948, 0.9488], ["O", 0.0038, 0.2844, 0.5306], ["O", 0.4176, 0.2706, 0.9148], ["Pr", 0.4991, 0.5116, 0.2998], ["O", 0.3212, 0.854, 0.1505], ["O", 0.6537, 0.1292, 0.8112], ["O", 0.1817, 0.9263, 0.9705], ["O", 0.2916, 0.4869, 0.2518], ["O", 0.3905, 0.6956, 0.3321], ["O", 0.8494, 0.3875, 0.7565], ["Nb", 0.3287, 0.8381, 0.319], ["O", 0.2928, 0.5504, 0.9419], ["O", 0.4512, 0.4647, 0.7593], ["O", 0.8854, 0.5584, 0.2439], ["O", 0.8486, 0.1675, 0.643], ["O", 0.658, 0.7959, 0.1771], ["Nb", 0.425, 0.6264, 0.8347], ["Nb", 0.5847, 0.821, 0.644], ["Nb", 0.8822, 0.8075, 0.6443], ["O", 0.789, 0.0516, 0.2254], ["O", 0.0337, 0.5661, 0.8644], ["Nb", 0.9023, 0.3982, 0.2387], ["O", 0.8079, 0.9903, 0.97], ["O", 0.4889, 0.7274, 0.552], ["Nb", 0.7407, 0.6828, 0.2486], ["O", 0.1519, 0.8411, 0.325], ["Nb", 0.8701, 0.9375, 0.3238], ["O", 0.8056, 0.3527, 0.1159], ["Nb", 0.3687, 0.9122, 0.9586], ["O", 0.8895, 0.181, 0.878], ["O", 0.2023, 0.4208, 0.5935], ["Nb", 0.5521, 0.2426, 0.5154], ["O", 0.7933, 0.5266, 0.9282], ["O", 0.169, 0.6706, 0.4779], ["O", 0.0269, 0.2926, 0.1965], ["O", 0.9629, 0.5243, 0.6243], ["O", 0.0968, 0.4894, 0.1181], ["O", 0.8371, 0.3294, 0.3692], ["Pr", 0.5971, 0.9871, 0.2124], ["O", 0.436, 0.1458, 0.4595], ["O", 0.2148, 0.1353, 0.7979], ["O", 0.653, 0.3405, 0.8864], ["Nb", 0.3026, 0.1109, 0.3348], ["Pr", 0.892, 0.1499, 0.0886], ["Nb", 0.1238, 0.843, 0.5297], ["O", 0.3526, 0.0924, 0.0085], ["O", 0.6545, 0.6404, 0.3706], ["O", 0.2188, 0.0404, 0.219], ["O", 0.0666, 0.4529, 0.355], ["O", 0.4486, 0.1587, 0.2197]]}, "run_times": ["r²SCAN and HSE06 on the channel's crystal in our DFT code (4 atoms): 11 s on 16 vCPUs (Intel Xeon).", "melt and quench of the insulator on the channel with PET-MAD, 10 runs (276 atoms): 1,212 to 19,611 s each on 16 vCPUs (AMD EPYC).", "r²SCAN relaxation of the stack in our DFT code, 10 runs (366 atoms): 498 to 903 s each on 16 vCPUs (AMD EPYC, Intel Xeon).", "melt, quench and vibrations of the glass with PET-MAD, on its energy's gradient, 6 runs (99 atoms): 1,891 to 3,119 s each on 4 vCPUs (Intel Xeon).", "r²SCAN relaxation of the glass in our DFT code, 6 runs (99 atoms): 138 to 1,473 s each on 16 vCPUs (AMD EPYC, Intel Xeon).", "levels of the glass in our DFT code, once with HSE06 and twice with dielectric-dependent PBE0, 6 runs (99 atoms): 249 to 431 s each on 16 vCPUs (AMD EPYC, Intel Xeon)."]}